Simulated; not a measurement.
{"material": "amorphous SiO₂/largely crystalline HfO₂ with an oxide layer of 75% Yb and 25% Ta", "family": "dipole layers between amorphous silica and largely crystalline hafnia", "design": {"dopant": "Yb", "codopant": "Ta", "share": 25}, "added_cations_1e14_per_cm2": {"Ta": 1.81, "Yb": 5.44}, "method": "Learned potentials made this structure. NEP89 quenched the two films, and PET-MAD relaxed them, and then, with every mass set to 25 u, melted the middle of the stack at 5000 K, held it at 3200 K for 4.5 ps, cooled it to 1400 K in 9 ps and then to 100 K, and relaxed it. r²SCAN in VASP at 420 eV (PAW, Γ point, dipole correction) then relaxed it for up to 12 steps, towards 0.12 eV/Å. Atoms tagged 0 stayed where the potentials put them, and those tagged 2 moved as one body. A threshold shift is the vacuum step of a blank, which is the same stack with a layer of HfO₂, less this stack's. The learned potential is poor for open 4f shells, so it melted Lu in place of Yb, and only the DFT relaxation tells the two apart. There Yb is trivalent, with its 4f electrons held in the core, so their levels are left out of the gap. Our DFT code has no PAW file of Eu, Gd or Yb with 4f in the core, so VASP calculated these cells. The undoped ones are our DFT code's.", "check_against_measurements": "This method missed its check: for six elements, differences between mean shifts were 0.32 V off, where 0.25 was allowed and predicting no change gives 0.44. That supports a large change's direction, and not its size. The other quantities are unchecked. No measured shift was compared for Yb.", "limits": "There is no silicon channel, gate metal or fixed charge, and the layer was put at the interface by hand. The potentials have no explicit long-range electrostatics. PET-MAD's energies favour large dipoles more than r²SCAN's do, so it probably exaggerates differences between layers. The slab's free faces can set its gap. The melt's height is fixed by an assumed volume for each oxide, which the added thickness mostly repeats.", "note": "This is one small glass. Its step scatters from glass to glass by 0.6 to 1.2 V, depending on the layer, so only the mean of many is a prediction. A state's shares are of its weight inside VASP's PAW spheres, and another division would give other shares.", "zero_of_the_shifts": "The blank only adds HfO₂ to HfO₂, which should shift nothing, yet its vacuum step lies 0.26 ± 0.05 V from that of the stack with no layer, for an unknown cause. So the zero of these shifts is unsure by about that much, and those from the blank were mostly more negative than the measured ones.", "threshold_shift_of_all_cells_V": {"mean": 0.003, "standard_error": 0.075, "cells": 128, "mean_from_the_stack_with_no_layer": 0.268}, "r2SCAN": {"vacuum_step_hafnia_less_silica_eV": -3.276, "slab_gap_eV": 2.755, "highest_filled_state_shares": {"Si": 0.01, "O": 0.95, "Hf": 0.0, "Yb": 0.04, "Ta": 0.0}, "lowest_empty_state_shares": {"Si": 0.0, "O": 0.14, "Hf": 0.86, "Yb": 0.0, "Ta": 0.0}, "threshold_shift_V": 1.903, "largest_force_left_eV_per_angstrom": 0.15, "dopants": {"Ta": {"effective_coordination_number": 4.47, "oxygen_bond_angstrom": 1.917, "share_of_its_oxygens_on_Si": 0.4, "share_of_its_oxygens_on_Hf": 0.4}, "Yb": {"effective_coordination_number": 5.01, "oxygen_bond_angstrom": 2.198, "share_of_its_oxygens_on_Si": 0.52, "share_of_its_oxygens_on_Hf": 0.3}}, "Si_O_Si_bridges": 41, "oxygens_on_one_Si": 14, "O_O_bonds": 0}, "structure_from_the_learned_potentials": {"cell_angstrom": [10.5, 10.5, 29.0], "elements": "Si Si Si O Si O Si O O O O Si Si Si Si O O Si O Si Si O O Si O Si O O Si O O Si O Si O Si Si O Si Si Si O O O O O O O O Si O O O O Si O O O O O O O O O O O O O O O O O O Hf Hf O O O O O O O O O Hf O O O O O O O O Hf O O O Hf O Hf O O Hf O Hf Hf Hf O O O Hf O O Hf Hf O O Hf O O Hf Hf O O O Hf Hf O O Hf Hf O Hf O O O O Hf Hf O O Hf O O O Yb O O O Yb O Yb Ta O O O O Yb O O O O Ta Yb Yb O", "tags": "1011110001110111010111011010011010000100011100000101010010010000010101112111121121112221222121112212112211222222221122221121211112112121121212211111111111111111111111", "positions_angstrom": [[3.167, 5.422, 11.06], [4.583, 10.281, 6.048], [5.907, 5.714, 10.943], [1.419, 8.882, 16.368], [5.73, 8.438, 15.158], [8.582, 3.752, 9.939], [7.96, 3.932, 8.434], [3.571, 0.845, 5.29], [2.392, 4.998, 7.552], [2.26, 1.752, 12.434], [5.965, 6.722, 9.66], [8.715, 6.28, 11.715], [2.43, 1.911, 5.807], [2.281, 1.161, 13.952], [4.848, 2.988, 10.47], [2.758, 1.152, 9.839], [4.439, 0.126, 7.651], [1.616, 1.628, 10.945], [9.932, 1.533, 7.307], [9.684, 3.433, 11.101], [9.784, 10.212, 10.612], [1.946, 5.737, 11.998], [4.771, 2.489, 8.829], [1.001, 9.103, 14.794], [5.966, 4.183, 10.45], [3.667, 1.329, 8.453], [3.124, 6.255, 9.646], [2.744, 3.464, 5.379], [8.448, 7.494, 6.605], [6.537, 8.932, 16.555], [2.051, 10.037, 13.982], [3.612, 7.319, 6.335], [0.667, 2.934, 10.557], [7.721, 10.218, 5.867], [0.664, 5.128, 5.686], [2.115, 6.365, 8.384], [6.062, 6.389, 8.074], [8.66, 9.769, 11.63], [2.249, 4.91, 5.928], [8.604, 1.15, 8.16], [9.87, 1.815, 5.703], [3.437, 3.822, 10.754], [10.457, 8.923, 9.882], [8.827, 6.884, 10.235], [9.361, 3.34, 5.365], [0.924, 1.578, 5.238], [7.606, 2.42, 7.975], [9.434, 7.773, 7.883], [8.337, 8.736, 5.565], [10.002, 7.505, 9.319], [4.711, 6.505, 7.214], [5.245, 1.956, 11.643], [7.852, 10.403, 7.479], [9.234, 7.196, 12.928], [9.651, 4.77, 6.109], [9.295, 4.494, 7.682], [0.682, 6.443, 9.109], [6.132, 10.405, 5.522], [3.072, 6.178, 5.279], [9.236, 2.515, 12.312], [4.128, 8.732, 5.749], [7.008, 7.414, 7.299], [8.808, 6.131, 5.775], [6.715, 4.896, 8.063], [2.352, 7.602, 7.345], [6.496, 5.043, 16.602], [8.712, 0.802, 5.123], [9.739, 4.99, 11.78], [2.51, 1.845, 7.434], [9.064, 0.788, 9.63], [7.15, 5.937, 11.987], [0.596, 0.406, 11.204], [8.703, 1.807, 23.803], [3.397, 7.056, 19.709], [8.538, 10.334, 19.716], [5.007, 7.022, 18.339], [2.081, 5.286, 19.656], [8.673, 3.558, 21.849], [3.562, 5.456, 15.495], [9.761, 3.842, 18.233], [1.019, 8.793, 23.877], [4.605, 8.785, 20.208], [6.931, 0.354, 18.621], [1.135, 1.697, 14.971], [4.828, 5.295, 22.333], [8.707, 8.799, 23.813], [8.67, 0.046, 21.857], [2.355, 7.156, 17.914], [5.948, 3.548, 22.036], [3.458, 1.799, 23.815], [8.676, 7.057, 21.847], [4.475, 1.799, 20.137], [0.703, 7.051, 22.047], [3.078, 3.476, 19.726], [1.683, 3.314, 17.716], [9.861, 5.332, 20.259], [3.459, 8.79, 23.803], [7.417, 7.048, 23.429], [1.529, 0.269, 18.269], [10.083, 5.303, 22.334], [1.148, 5.636, 16.3], [7.436, 5.574, 19.44], [7.412, 3.553, 23.429], [3.424, 7.028, 21.855], [8.776, 7.056, 19.77], [2.992, 0.199, 19.762], [10.083, 8.798, 22.346], [3.418, 0.052, 21.858], [3.419, 3.539, 21.849], [3.457, 5.286, 23.809], [10.084, 1.8, 22.341], [1.017, 1.801, 23.871], [1.014, 5.301, 23.867], [7.415, 0.05, 23.437], [5.729, 8.981, 18.444], [9.549, 10.117, 18.024], [0.696, 3.55, 22.051], [2.168, 0.046, 23.446], [6.268, 8.796, 23.861], [0.697, 0.048, 22.063], [8.513, 3.748, 19.743], [5.758, 5.052, 18.423], [6.262, 5.299, 23.858], [9.937, 9.407, 14.719], [8.704, 5.307, 23.8], [0.238, 1.866, 18.085], [5.496, 1.785, 18.088], [4.338, 3.542, 18.068], [4.345, 0.015, 18.197], [2.167, 7.042, 23.44], [0.69, 5.284, 18.172], [0.832, 4.034, 14.235], [4.827, 1.8, 22.339], [9.895, 8.817, 20.227], [6.265, 1.806, 23.862], [9.439, 1.768, 19.881], [6.498, 7.092, 14.601], [4.835, 8.794, 22.336], [0.769, 8.863, 18.271], [5.943, 0.049, 22.052], [7.942, 0.92, 14.279], [2.167, 3.546, 23.438], [5.949, 7.045, 22.038], [4.57, 5.238, 20.187], [5.932, 3.765, 14.034], [5.731, 1.636, 13.734], [1.546, 7.549, 14.389], [9.498, 1.844, 16.576], [3.648, 1.811, 14.587], [8.216, 9.26, 13.476], [6.796, 3.18, 18.912], [9.668, 2.61, 14.363], [2.654, 6.971, 15.95], [7.39, 8.538, 19.536], [1.872, 1.938, 20.031], [2.103, 8.779, 19.82], [6.161, 1.598, 16.294], [7.955, 0.419, 16.303], [4.198, 8.121, 15.635], [4.554, 5.971, 11.769], [8.582, 4.619, 14.641], [6.024, 9.594, 14.077], [6.848, 5.149, 14.775], [2.346, 3.581, 15.552], [0.519, 5.862, 13.416], [10.078, 7.068, 18.228]]}, "structure_after_r2SCAN": {"cell_angstrom": [10.5, 10.5, 29.0], "elements": "Si Si Si O Si O Si O O O O Si Si Si Si O O Si O Si Si O O Si O Si O O Si O O Si O Si O Si Si O Si Si Si O O O O O O O O Si O O O O Si O O O O O O O O O O O O O O O O O O Hf Hf O O O O O O O O O Hf O O O O O O O O Hf O O O Hf O Hf O O Hf O Hf Hf Hf O O O Hf O O Hf Hf O O Hf O O Hf Hf O O O Hf Hf O O Hf Hf O Hf O O O O Hf Hf O O Hf O O O Yb O O O Yb O Yb Ta O O O O Yb O O O O Ta Yb Yb O", "tags": "1011110001110111010111011010011010000100011100000101010010010000010101112111121121112221222121112212112211222222221122221121211112112121121212211111111111111111111111", "positions_angstrom": [[3.189, 5.46, 11.082], [4.583, 10.281, 6.048], [5.939, 5.716, 10.941], [1.6, 9.026, 16.086], [5.857, 8.662, 14.908], [8.579, 3.812, 9.94], [7.96, 3.932, 8.434], [3.571, 0.845, 5.29], [2.392, 4.998, 7.552], [2.214, 1.92, 12.408], [6.005, 6.726, 9.672], [8.794, 6.31, 11.674], [2.43, 1.911, 5.807], [2.452, 1.271, 13.871], [4.857, 3.011, 10.438], [2.771, 1.16, 9.849], [4.439, 0.126, 7.651], [1.619, 1.676, 10.909], [9.932, 1.533, 7.307], [9.74, 3.5, 11.027], [9.842, 10.226, 10.56], [2.006, 5.737, 12.081], [4.771, 2.489, 8.829], [1.194, 9.225, 14.496], [5.999, 4.19, 10.455], [3.667, 1.329, 8.453], [3.117, 6.281, 9.666], [2.744, 3.464, 5.379], [8.448, 7.494, 6.605], [6.672, 9.16, 16.301], [2.281, 10.163, 13.76], [3.612, 7.319, 6.335], [0.688, 2.965, 10.454], [7.721, 10.218, 5.867], [0.664, 5.128, 5.686], [2.115, 6.365, 8.384], [6.062, 6.389, 8.074], [8.682, 9.706, 11.507], [2.249, 4.91, 5.928], [8.604, 1.15, 8.16], [9.87, 1.815, 5.703], [3.475, 3.866, 10.758], [10.547, 8.951, 9.834], [8.839, 6.953, 10.224], [9.361, 3.34, 5.365], [0.924, 1.578, 5.238], [7.606, 2.42, 7.975], [9.434, 7.773, 7.883], [8.337, 8.736, 5.565], [10.036, 7.534, 9.3], [4.711, 6.505, 7.214], [5.271, 1.967, 11.592], [7.852, 10.403, 7.479], [9.269, 7.216, 12.912], [9.651, 4.77, 6.109], [9.295, 4.494, 7.682], [0.681, 6.434, 9.112], [6.132, 10.405, 5.522], [3.072, 6.178, 5.279], [9.296, 2.589, 12.242], [4.128, 8.732, 5.749], [7.008, 7.414, 7.299], [8.808, 6.131, 5.775], [6.715, 4.896, 8.063], [2.352, 7.602, 7.345], [6.72, 5.386, 16.232], [8.712, 0.802, 5.123], [9.843, 5.05, 11.715], [2.51, 1.845, 7.434], [9.107, 0.817, 9.621], [7.222, 5.901, 12.01], [0.612, 0.445, 11.224], [8.859, 2.038, 23.445], [3.58, 7.25, 19.365], [8.75, 10.558, 19.368], [5.186, 7.263, 18.037], [2.256, 5.511, 19.366], [8.828, 3.789, 21.49], [3.746, 5.609, 15.307], [10.014, 4.089, 17.911], [1.174, 9.024, 23.518], [4.77, 9.012, 19.896], [7.091, 0.586, 18.386], [1.395, 1.726, 15.054], [4.983, 5.526, 21.974], [8.862, 9.03, 23.454], [8.826, 0.278, 21.498], [2.496, 7.246, 17.604], [6.103, 3.78, 21.678], [3.613, 2.031, 23.456], [8.832, 7.288, 21.489], [4.651, 2.04, 19.82], [0.858, 7.283, 21.689], [3.279, 3.738, 19.366], [1.935, 3.622, 17.409], [10.025, 5.569, 19.932], [3.614, 9.022, 23.445], [7.572, 7.28, 23.071], [1.631, 0.47, 17.992], [10.239, 5.534, 21.976], [1.198, 5.919, 15.897], [7.652, 5.796, 19.025], [7.567, 3.784, 23.071], [3.58, 7.26, 21.496], [8.945, 7.277, 19.425], [3.145, 0.419, 19.415], [10.239, 9.029, 21.987], [3.573, 0.283, 21.5], [3.574, 3.771, 21.491], [3.612, 5.517, 23.451], [10.239, 2.032, 21.983], [1.172, 2.032, 23.513], [1.169, 5.532, 23.508], [7.57, 0.282, 23.079], [5.905, 9.216, 18.185], [9.66, 10.208, 17.667], [0.851, 3.782, 21.692], [2.324, 0.278, 23.088], [6.423, 9.027, 23.502], [0.852, 0.279, 21.705], [8.726, 3.976, 19.368], [5.974, 5.292, 18.012], [6.418, 5.531, 23.5], [10.139, 9.512, 14.414], [8.859, 5.538, 23.441], [0.507, 2.153, 17.702], [5.685, 2.017, 17.823], [4.556, 3.773, 17.722], [4.512, 0.247, 17.913], [2.322, 7.274, 23.081], [0.911, 5.555, 17.807], [1.035, 4.002, 14.13], [4.982, 2.031, 21.98], [10.087, 9.038, 19.902], [6.42, 2.037, 23.504], [9.652, 1.988, 19.525], [6.716, 7.393, 14.319], [4.99, 9.026, 21.978], [0.912, 9.065, 17.94], [6.098, 0.281, 21.694], [8.145, 0.966, 14.122], [2.323, 3.778, 23.079], [6.104, 7.276, 21.68], [4.765, 5.457, 19.838], [6.164, 3.903, 13.878], [5.95, 1.696, 13.586], [1.738, 7.699, 14.07], [9.584, 2.055, 16.388], [3.849, 1.94, 14.409], [8.305, 9.273, 13.366], [7.006, 3.424, 18.554], [9.885, 2.647, 14.22], [2.82, 7.15, 15.639], [7.577, 8.768, 19.232], [2.076, 2.191, 19.642], [2.304, 8.979, 19.436], [6.304, 1.767, 16.038], [8.095, 0.58, 16.117], [4.343, 8.315, 15.379], [4.603, 5.999, 11.784], [8.836, 4.751, 14.396], [6.065, 9.853, 13.855], [7.109, 5.37, 14.362], [2.683, 3.698, 15.284], [0.534, 5.888, 13.49], [10.252, 7.286, 17.914]]}, "run_times": ["melt and quench of 2 cells with the learned potential PET-MAD, 64 runs (166 atoms): 2,061 to 5,567 s each on 4 vCPUs (AMD EPYC, Intel Xeon).", "r²SCAN relaxation in VASP, 128 runs (166 atoms): 935 to 7,889 s each on 16 vCPUs (AMD EPYC, Intel Xeon).", "HSE06 single point in VASP, 4 runs (166 atoms): 1,552 to 1,945 s each on 16 vCPUs (AMD EPYC)."]}